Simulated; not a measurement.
{"material": "amorphous SiO₂/largely crystalline HfO₂ with an oxide layer of 75% Sn and 25% Sc", "family": "dipole layers between amorphous silica and largely crystalline hafnia", "design": {"dopant": "Sc", "codopant": "Sn", "share": 75}, "added_cations_1e14_per_cm2": {"Sc": 1.81, "Sn": 5.44}, "method": "Learned potentials made this structure. NEP89 quenched the two films, and PET-MAD relaxed them, and then, with every mass set to 25 u, melted the middle of the stack at 5000 K, held it at 3200 K for 4.5 ps, cooled it to 1400 K in 9 ps and then to 100 K, and relaxed it. r²SCAN at 500 eV (PAW, Γ point, dipole correction) then relaxed it for up to 12 steps, towards 0.12 eV/Å. Atoms tagged 0 stayed where the potentials put them, and those tagged 2 moved as one body. The undoped stacks' and crystalline oxides' values were calculated beforehand in the DFT code, with the same PAW files. A threshold shift is the vacuum step of a blank, which is the same stack with a layer of HfO₂, less this stack's.", "check_against_measurements": "This method missed its check: for six elements, differences between mean shifts were 0.32 V off, where 0.25 was allowed and predicting no change gives 0.44. That supports a large change's direction, and not its size. The other quantities are unchecked. Measured with Sc alone, in other stacks: −0.05 V for a whole film of its oxide, with fixed charge taken out (Adachi et al., ECS Transactions 11(4), 157, 2007). No measured shift was compared for Sn.", "limits": "There is no silicon channel, gate metal or fixed charge, and the layer was put at the interface by hand. The potentials have no explicit long-range electrostatics. PET-MAD's energies favour large dipoles more than r²SCAN's do, so it probably exaggerates differences between layers. The slab's free faces can set its gap. The melt's height is fixed by an assumed volume for each oxide, which the added thickness mostly repeats.", "note": "This is one small glass. Its step scatters from glass to glass by 0.6 to 1.2 V, depending on the layer, so only the mean of many is a prediction. A state's shares are as the DFT code divides it among the atoms, and another division would give other shares.", "zero_of_the_shifts": "The blank only adds HfO₂ to HfO₂, which should shift nothing, yet its vacuum step lies 0.26 ± 0.05 V from that of the stack with no layer, for an unknown cause. So the zero of these shifts is unsure by about that much, and those from the blank were mostly more negative than the measured ones. This layer's mean shift is negative from the blank and positive from the stack with no layer, so the calculation doesn't show which way it moves a threshold.", "threshold_shift_of_all_cells_V": {"mean": -0.063, "standard_error": 0.071, "cells": 120, "mean_from_the_stack_with_no_layer": 0.221}, "r2SCAN": {"vacuum_step_hafnia_less_silica_eV": -3.1, "slab_gap_eV": 1.041, "highest_filled_state_shares": {"Si": 0.06, "O": 0.93, "Hf": 0.0, "Sc": 0.0, "Sn": 0.0}, "lowest_empty_state_shares": {"Si": 0.02, "O": 0.6, "Hf": 0.04, "Sc": 0.01, "Sn": 0.33}, "threshold_shift_V": 1.183, "largest_force_left_eV_per_angstrom": 0.075, "dopants": {"Sc": {"effective_coordination_number": 4.09, "oxygen_bond_angstrom": 2.051, "share_of_its_oxygens_on_Si": 0.5, "share_of_its_oxygens_on_Hf": 0.3}, "Sn": {"effective_coordination_number": 4.4, "oxygen_bond_angstrom": 1.985, "share_of_its_oxygens_on_Si": 0.52, "share_of_its_oxygens_on_Hf": 0.3}}, "Si_O_Si_bridges": 41, "oxygens_on_one_Si": 15, "O_O_bonds": 0}, "structure_from_the_learned_potentials": {"cell_angstrom": [10.5, 10.5, 29.0], "elements": "Si Si O O Si O Si O O O O O Si O O O Si O O O O Si O O Si O O O O O Si O O O O O O Si O O Si O O O Si O O O O O O Si O Si O O O Si O Si Si O Si Si Si Si Si O Si O Si O O O O Hf O Hf O O Hf O O Hf Hf Hf O Hf Hf O Hf O O O O O O O O Hf Hf O O O Hf Hf O Hf O O O O O Hf O O Hf Hf O O O Hf O O O O O Hf O O O Hf Hf O O O O Hf Hf Hf O O O O O Sc O O Sn Sn O O O O O O O Sn Sn O O O O Sc O Sn Sn", "tags": "11101100101010010100111100111001100011101110011100100000011110100000011022212222111112112111122221212221221222112112221111211121112221221121212111111111111111111111111", "positions_angstrom": [[9.27, 7.431, 11.413], [3.035, 4.577, 10.908], [9.79, 7.437, 9.916], [8.092, 8.083, 7.732], [1.499, 1.85, 9.897], [8.229, 8.332, 13.922], [3.524, 4.917, 7.757], [3.116, 3.634, 6.813], [2.09, 0.343, 10.18], [4.098, 6.416, 5.266], [6.234, 2.018, 11.882], [0.769, 2.7, 5.836], [8.963, 9.563, 13.104], [2.774, 8.664, 6.235], [2.64, 6.227, 7.398], [7.941, 1.698, 9.488], [5.498, 5.743, 5.898], [2.217, 2.887, 10.895], [1.29, 6.825, 5.31], [4.812, 10.078, 5.83], [3.85, 8.525, 10.189], [5.684, 3.137, 10.776], [3.39, 6.202, 10.949], [4.529, 0.267, 11.023], [6.309, 0.128, 6.024], [5.06, 5.32, 7.404], [5.788, 8.449, 15.092], [5.251, 7.627, 12.273], [3.206, 4.472, 9.256], [6.863, 2.955, 7.467], [2.055, 2.389, 6.793], [5.377, 2.249, 9.438], [10.454, 9.341, 13.828], [10.346, 6.828, 7.651], [1.585, 2.335, 8.351], [8.13, 5.674, 8.745], [8.725, 0.642, 13.039], [9.478, 1.646, 8.676], [10.332, 6.97, 12.512], [6.619, 6.899, 5.842], [8.39, 4.468, 14.192], [10.323, 1.878, 10.174], [5.799, 6.586, 9.922], [3.594, 10.123, 8.265], [2.75, 7.057, 6.004], [7.929, 6.456, 11.375], [6.91, 4.16, 10.491], [9.738, 0.323, 7.934], [6.418, 1.572, 5.264], [9.166, 7.465, 5.41], [5.693, 10.49, 13.503], [3.431, 10.082, 6.658], [10.021, 4.987, 5.899], [7.791, 7.989, 6.124], [2.642, 0.963, 6.294], [6.151, 4.342, 5.29], [6.517, 0.387, 7.609], [4.574, 7.23, 10.838], [8.856, 9.005, 11.596], [3.52, 10.077, 9.901], [4.994, 0.963, 12.417], [9.66, 3.036, 7.82], [7.154, 5.717, 10.088], [9.029, 7.041, 8.571], [10.364, 6.546, 6.04], [6.956, 3.012, 5.834], [6.589, 1.735, 8.494], [8.534, 3.008, 5.437], [9.867, 3.431, 6.245], [4.479, 3.909, 11.442], [5.957, 10.084, 15.076], [7.341, 9.453, 5.571], [5.841, 7.34, 23.729], [8.234, 9.089, 21.722], [3.034, 0.339, 23.677], [5.322, 3.769, 18.438], [5.512, 2.09, 21.918], [9.651, 0.336, 22.207], [5.841, 0.34, 23.73], [2.984, 9.091, 21.72], [10.384, 7.338, 18.174], [9.183, 2.223, 18.021], [1.324, 9.095, 17.755], [2.688, 2.064, 19.61], [0.088, 3.874, 18.49], [6.985, 9.089, 23.307], [1.213, 2.15, 18.126], [7.931, 2.074, 19.664], [4.399, 7.34, 22.203], [2.172, 4.767, 12.341], [2.626, 9.064, 19.629], [9.908, 7.568, 16.307], [3.868, 9.216, 18.045], [5.512, 5.589, 21.917], [2.983, 2.091, 21.72], [0.592, 0.336, 23.733], [2.983, 5.593, 21.721], [6.639, 2.078, 17.753], [8.282, 3.84, 23.681], [7.87, 5.619, 19.617], [1.737, 5.587, 23.308], [5.841, 3.841, 23.731], [0.262, 9.088, 21.92], [1.539, 7.313, 19.613], [6.986, 5.589, 23.308], [1.737, 2.087, 23.308], [9.261, 5.503, 18.18], [6.986, 2.088, 23.308], [0.591, 3.838, 23.736], [3.032, 3.839, 23.676], [6.429, 9.036, 18.065], [4.093, 7.264, 19.897], [8.233, 2.091, 21.723], [5.324, 7.366, 18.245], [1.262, 5.492, 17.796], [3.033, 7.34, 23.679], [9.649, 7.337, 22.208], [4.4, 3.84, 22.203], [4.079, 0.306, 20.038], [9.365, 3.773, 20.097], [6.339, 5.58, 18.067], [2.672, 5.567, 19.566], [0.261, 5.587, 21.921], [4.998, 0.191, 16.206], [7.998, 3.429, 15.41], [4.098, 2.094, 18.174], [0.261, 2.088, 21.923], [5.274, 0.335, 18.228], [4.128, 3.832, 20.104], [8.594, 3.611, 12.827], [0.593, 7.337, 23.732], [1.738, 9.086, 23.307], [9.649, 3.837, 22.209], [6.779, 7.329, 19.842], [8.282, 7.34, 23.682], [8.283, 0.338, 23.68], [6.802, 0.389, 19.722], [7.858, 9.064, 19.625], [4.401, 0.341, 22.205], [0.073, 0.361, 18.32], [5.512, 9.09, 21.917], [9.392, 0.516, 20.036], [8.233, 5.592, 21.723], [10.055, 0.772, 16.226], [2.703, 3.943, 15.102], [2.667, 5.478, 16.199], [9.31, 9.195, 18.274], [3.834, 1.754, 13.175], [10.395, 7.118, 14.485], [8.156, 1.727, 16.286], [7.462, 0.106, 15.463], [2.462, 10.263, 15.203], [1.828, 7.151, 15.176], [9.732, 5.248, 14.647], [0.812, 1.987, 13.525], [3.787, 5.026, 17.944], [1.557, 3.9, 19.894], [0.732, 0.459, 14.675], [6.543, 7.304, 13.661], [1.546, 0.269, 19.76], [7.089, 5.495, 14.097], [3.967, 7.122, 16.632], [9.287, 7.321, 20.022], [8.572, 2.088, 11.703], [6.81, 3.783, 19.832], [2.772, 8.677, 16.276], [2.425, 3.124, 13.322]]}, "structure_after_r2SCAN": {"cell_angstrom": [10.5, 10.5, 29.0], "elements": "Si Si O O Si O Si O O O O O Si O O O Si O O O O Si O O Si O O O O O Si O O O O O O Si O O Si O O O Si O O O O O O Si O Si O O O Si O Si Si O Si Si Si Si Si O Si O Si O O O O Hf O Hf O O Hf O O Hf Hf Hf O Hf Hf O Hf O O O O O O O O Hf Hf O O O Hf Hf O Hf O O O O O Hf O O Hf Hf O O O Hf O O O O O Hf O O O Hf Hf O O O O Hf Hf Hf O O O O O Sc O O Sn Sn O O O O O O O Sn Sn O O O O Sc O Sn Sn", "tags": "11101100101010010100111100111001100011101110011100100000011110100000011022212222111112112111122221212221221222112112221111211121112221221121212111111111111111111111111", "positions_angstrom": [[9.104, 7.428, 11.36], [3.0, 4.514, 10.891], [9.746, 7.457, 9.923], [8.092, 8.083, 7.732], [1.465, 1.802, 9.867], [8.001, 8.181, 13.82], [3.524, 4.917, 7.757], [3.116, 3.634, 6.813], [2.019, 0.29, 10.166], [4.098, 6.416, 5.266], [6.174, 1.946, 11.855], [0.769, 2.7, 5.836], [8.748, 9.46, 13.098], [2.774, 8.664, 6.235], [2.64, 6.227, 7.398], [7.939, 1.682, 9.481], [5.498, 5.743, 5.898], [2.202, 2.818, 10.882], [1.29, 6.825, 5.31], [4.812, 10.078, 5.83], [3.689, 8.47, 10.129], [5.648, 3.102, 10.764], [3.241, 6.151, 10.898], [4.48, 0.201, 10.956], [6.309, 0.128, 6.024], [5.06, 5.32, 7.404], [5.535, 8.177, 14.915], [5.083, 7.576, 12.155], [3.228, 4.412, 9.244], [6.863, 2.955, 7.467], [2.055, 2.389, 6.793], [5.356, 2.218, 9.424], [10.219, 9.18, 13.812], [10.346, 6.828, 7.651], [1.585, 2.335, 8.351], [8.13, 5.674, 8.745], [8.607, 0.562, 13.139], [9.476, 1.623, 8.633], [10.108, 6.859, 12.453], [6.619, 6.899, 5.842], [8.212, 4.277, 14.05], [10.303, 1.841, 10.155], [5.656, 6.529, 9.814], [3.594, 10.123, 8.265], [2.75, 7.057, 6.004], [7.734, 6.5, 11.303], [6.828, 4.16, 10.438], [9.754, 0.305, 7.917], [6.418, 1.572, 5.264], [9.166, 7.465, 5.41], [5.595, 10.33, 13.392], [3.431, 10.082, 6.658], [10.021, 4.987, 5.899], [7.791, 7.989, 6.124], [2.642, 0.963, 6.294], [6.151, 4.342, 5.29], [6.517, 0.387, 7.609], [4.425, 7.169, 10.721], [8.68, 9.003, 11.558], [3.44, 10.032, 9.866], [4.934, 0.881, 12.348], [9.66, 3.036, 7.82], [7.041, 5.704, 9.992], [9.029, 7.041, 8.571], [10.364, 6.546, 6.04], [6.956, 3.012, 5.834], [6.589, 1.735, 8.494], [8.534, 3.008, 5.437], [9.867, 3.431, 6.245], [4.45, 3.874, 11.452], [5.671, 9.8, 14.946], [7.341, 9.453, 5.571], [5.279, 7.093, 23.532], [7.671, 8.842, 21.525], [2.472, 0.092, 23.48], [4.823, 3.534, 18.231], [4.95, 1.843, 21.722], [9.088, 0.089, 22.011], [5.278, 0.094, 23.533], [2.422, 8.844, 21.523], [9.898, 7.092, 18.012], [8.71, 1.97, 17.85], [0.851, 8.855, 17.575], [2.194, 1.824, 19.409], [-0.395, 3.636, 18.306], [6.423, 8.842, 23.11], [0.742, 1.921, 17.95], [7.422, 1.832, 19.46], [3.837, 7.093, 22.006], [2.152, 4.684, 12.348], [2.121, 8.838, 19.434], [9.368, 7.321, 16.178], [3.383, 9.013, 17.866], [4.95, 5.342, 21.72], [2.421, 1.844, 21.524], [0.03, 0.09, 23.536], [2.421, 5.346, 21.524], [6.173, 1.87, 17.522], [7.72, 3.594, 23.485], [7.362, 5.361, 19.414], [1.175, 5.34, 23.111], [5.279, 3.594, 23.534], [-0.3, 8.842, 21.723], [1.027, 7.084, 19.451], [6.424, 5.342, 23.111], [1.174, 1.841, 23.111], [8.786, 5.258, 18.011], [6.424, 1.842, 23.111], [0.029, 3.591, 23.539], [2.47, 3.593, 23.479], [5.931, 8.768, 17.894], [3.574, 7.037, 19.714], [7.671, 1.844, 21.526], [4.836, 7.095, 18.066], [0.797, 5.264, 17.627], [2.471, 7.093, 23.482], [9.087, 7.09, 22.011], [3.838, 3.594, 22.007], [3.557, 0.071, 19.849], [8.837, 3.527, 19.899], [5.88, 5.329, 17.864], [2.154, 5.34, 19.38], [-0.301, 5.341, 21.724], [4.609, -0.115, 15.997], [7.736, 3.214, 15.214], [3.618, 1.849, 17.978], [-0.302, 1.841, 21.726], [4.8, 0.103, 18.01], [3.598, 3.584, 19.894], [8.498, 3.48, 12.673], [0.031, 7.091, 23.536], [1.176, 8.84, 23.11], [9.087, 3.59, 22.012], [6.272, 7.067, 19.664], [7.72, 7.093, 23.485], [7.72, 0.091, 23.483], [6.283, 0.156, 19.506], [7.346, 8.816, 19.424], [3.838, 0.094, 22.008], [-0.415, 0.111, 18.131], [4.949, 8.844, 21.72], [8.864, 0.279, 19.849], [7.671, 5.345, 21.526], [9.68, 0.629, 16.05], [2.474, 3.692, 15.053], [2.244, 5.296, 16.031], [8.831, 8.959, 18.112], [3.78, 1.645, 13.147], [10.012, 6.962, 14.4], [7.755, 1.522, 16.089], [7.137, -0.203, 15.492], [2.072, 10.194, 15.182], [1.406, 7.003, 15.09], [9.544, 5.027, 14.567], [0.664, 1.858, 13.297], [3.338, 4.877, 17.783], [1.037, 3.671, 19.718], [0.396, 0.408, 14.514], [6.367, 7.101, 13.479], [1.026, 0.032, 19.578], [6.926, 5.311, 13.937], [3.551, 6.954, 16.42], [8.761, 7.077, 19.834], [8.588, 1.926, 11.619], [6.275, 3.53, 19.638], [2.347, 8.521, 16.102], [2.322, 2.966, 13.209]]}, "run_times": ["melt and quench of 2 cells with the learned potential PET-MAD, 64 runs (167 atoms): 2,119 to 5,516 s each on 4 vCPUs (AMD EPYC, Intel Xeon).", "r²SCAN relaxation, 127 runs (167 atoms): 116 to 1,240 s each on 16 vCPUs (AMD EPYC, Intel Xeon).", "HSE06 single point, 4 runs (167 atoms): 439 to 842 s each on 16 vCPUs (AMD EPYC, Intel Xeon)."]}